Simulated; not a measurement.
{"formula": "Ca2Au2ZnIn3", "space_group": "Cm", "property": "electric field gradients and quadrupole couplings", "method": {"name": "r²SCAN", "program": "dft", "known_error": "These runs use's own PAW data, which differ from the ground state's."}, "notes": ["The gradients are for atoms at rest. Vzz is the tensor's principal value of largest size. A coupling is the size of eQVzz/h, for the isotope's tabulated quadrupole moment Q (Stone, IAEA, INDC(NDS)-0833, 2021). A site's number counts its element's sites in the structure's order.", "Spin–orbit coupling is left out, which can move the gradients at and beside Au and In. In our tests it moved some heavy elements' by next to nothing, and Bi's in Bi₂Se₃ by over half."], "caution": "Some of these results are doubtful; see the notes after them.", "structure": {"cell": {"a": 10.551, "b": 4.538, "c": 7.542, "beta": 91.16}, "sites": [["Ca", "2a", 0, 0, 0], ["Ca", "2a", 0.1543, 0, 0.5293], ["Au", "2a", 0.2845, 0, 0.9895], ["Au", "2a", 0.8597, 0, 0.5186], ["Zn", "2a", 0.7148, 0, 0.8155], ["In", "2a", 0.4366, 0, 0.3068], ["In", "2a", 0.4525, 0, 0.7054], ["In", "2a", 0.7128, 0, 0.2]], "relaxed_in": "r²SCAN", "starting_structure": "a calculated one from the Open Quantum Materials Database"}, "values": {"sites": {"Ca1": {"Vzz_1e21_V_per_m2": 2.19, "asymmetry": 0.84, "isotope": "43Ca", "quadrupole_coupling_size_MHz": 2.16, "highest_NQR_line_MHz": 0.429}, "Ca2": {"Vzz_1e21_V_per_m2": 2.42, "asymmetry": 0.46, "isotope": "43Ca", "quadrupole_coupling_size_MHz": 2.38, "highest_NQR_line_MHz": 0.5}, "Au1": {"Vzz_1e21_V_per_m2": -8.21, "asymmetry": 0.97, "Vzz_axis": "along b", "isotope": "197Au", "quadrupole_coupling_size_MHz": 109, "highest_NQR_line_MHz": 62.2}, "Au2": {"Vzz_1e21_V_per_m2": 8.13, "asymmetry": 0.94, "Vzz_axis": "at 34° to its shortest bond (to Zn)", "isotope": "197Au", "quadrupole_coupling_size_MHz": 108, "highest_NQR_line_MHz": 61.2}, "Zn": {"Vzz_1e21_V_per_m2": 2.28, "asymmetry": 0.48, "isotope": "67Zn", "quadrupole_coupling_size_MHz": 6.71, "highest_NQR_line_MHz": 1.93}, "In1": {"Vzz_1e21_V_per_m2": 6.26, "asymmetry": 0.98, "isotope": "115In", "quadrupole_coupling_size_MHz": 117, "highest_NQR_line_MHz": 17.9}, "In2": {"Vzz_1e21_V_per_m2": 3.38, "asymmetry": 0.76, "isotope": "115In", "quadrupole_coupling_size_MHz": 63.2, "highest_NQR_line_MHz": 10.0}, "In3": {"Vzz_1e21_V_per_m2": -7.29, "asymmetry": 0.65, "isotope": "115In", "quadrupole_coupling_size_MHz": 136, "highest_NQR_line_MHz": 21.9}}}, "ground_state": {"method": "r²SCAN", "program": "dft", "energy_above_hull_meV_per_atom": 17, "magnetic_order": "none"}, "notes_on_the_results": {"notes": ["By Löwdin's projections in the DFT code, Au1's d orbitals hold 9.65 electrons, and dxy + dx²−y² − (dxz + dyz)/2 − dz² is −0.01, with z along the axis of Vzz; Au2's d orbitals hold 9.62 electrons, and dxy + dx²−y² − (dxz + dyz)/2 − dz² is −0.04, with z along the axis of Vzz. These counts move charge from anions to cations, so they compare only between sites with like neighbours, and to about 0.03 electron. A positive imbalance makes Vzz more positive, but uneven p orbitals, which aren't counted, often outweigh it.", "The gradient at Au1 and Au2 is less sure than the known error says. Those of linear gold(I) were 11 to 38% too small, and those of square-planar gold(III) up to 1.9 mm/s off, most of all where the measured one is near zero.", "At Ca1, Ca2, Zn, In1, In2 and In3, a coarser mesh of k-points may change the gradient by up to a quarter, or by 0.04 × 10²¹ V/m² where it is small.", "Where the asymmetry is near 1, Vzz's sign and axis say little."]}, "run_times": {"this_property": ["r²SCAN single point with electric field gradients (8 atoms, 2,240 k-points): 41 s on 16 vCPUs (Intel Xeon).", "r²SCAN single point with electric field gradients on a coarser k-mesh as a check (8 atoms, 1,080 k-points): 3.0 min on 4 vCPUs (Intel Xeon).", "r²SCAN single point (8 atoms, 540 k-points): 22 s on 16 vCPUs (AMD EPYC).", "Together these used 29 vCPU-minutes."]}}